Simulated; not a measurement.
{"formula": "CsNiThSe3", "space_group": "P-1", "property": "orbital make-up of the electronic states", "method": {"name": "r²SCAN+rVV10, with Löwdin's projections of the states", "program": "our DFT code", "known_error": "In our tests on 61 crystals, our DFT code and VASP agreed within 0.05 eV on a centre and 1 point on a share nine times in ten, but another choice of orbitals often changes a share by 10 to 60% of itself, and typically moves a centre by 0.1 eV, or by 0.3 for an early metal's d and 0.7 for a metal's p."}, "notes": ["Our DFT code projects the states on free atoms' orbitals, made orthogonal by Löwdin's method, and our own script averages over energy, so counts and shares are approximate.", "A shell's centre is the mean energy of the middle 80% of its filled states, over all its element's atoms, and its marks are the means around their 10% and 90% points. Its count includes its share of the bonds, so a formally empty shell has one too.", "Energies are from the valence-band top, and states are counted down to −12 eV, or −17 for Cs 5p, Th 6d and Se 4p. A shell may have gaps between its marks, so its centre is a mean and needn't be a level. Weight in a distant band can pull a mark far out, and the centre too.", "The shares of the highest filled and the lowest empty state are means over any states that are degenerate with them. Those within 0.3 eV can differ, since a flatter band nearby can outweigh that state.", "In reality the 5f states of Th are much changed by spin–orbit coupling and by correlation, which are left out, so their figures are only a rough guide.", "The rest of the states lies in shells that aren't named, such as most elements' outer s, or in no orbital, as between the atoms. Most metals' empty p shells aren't projected on, so their neighbours' counts and shares take in part of that weight.", "The empty d shell of Cs isn't projected on, so the other atoms' shares take in part of that weight.", "The d shell of Th is wide enough to take in part of the neighbours' states, so its weight in the filled states can be too high.", "The f shell of Th is empty in the free atom, so its count is mixed in from other states, and its weight in the filled states depends much on the projection.", "r²SCAN puts the empty f levels of Th too low, so their share of the lowest empty states can be too high.", "These states are calculated without spin–orbit coupling, which would split Cs 5p, Se 4p, Th 5f and Th 6d.", "The remaining notes are on the crystal's structure and ground state.", "r²SCAN's large moments can open a gap in a chalcogenide or pnictide of Fe, Co or Ni that is really a metal, as FeSe is, though a real gap may also be over twice as wide.", "r²SCAN+rVV10 can choose the wrong magnetic order, or give one to a crystal that really has none."], "values": {"filled_shells": {"Cs 5p": {"electrons_per_atom": 6.0, "centre_eV": -8.89, "lower_mark_eV": -9.2, "upper_mark_eV": -8.7}, "Ni 3d": {"electrons_per_atom": 8.7, "centre_eV": -1.61, "lower_mark_eV": -3.5, "upper_mark_eV": -0.4}, "Th 6d": {"electrons_per_atom": 2.4, "centre_eV": null, "lower_mark_eV": null, "upper_mark_eV": -1.3}, "Th 5f": {"electrons_per_atom": 0.6, "centre_eV": -1.98, "lower_mark_eV": -3.5, "upper_mark_eV": -0.5}, "Se 4p": {"electrons_per_atom": 4.7, "centre_eV": -2.93, "lower_mark_eV": -4.3, "upper_mark_eV": -1.4}}, "shares_within_0.3_eV_of_the_valence_band_top_percent": {"Ni 3d": 63, "Se 4p": 21, "Th 6d": 5, "Th 5f": 3, "the rest": 7}, "shares_within_0.3_eV_of_the_conduction_band_bottom_percent": {"Ni 3d": 75, "Se 4p": 14, "Th 6d": 4, "Th 5f": 3, "the rest": 4}, "shares_of_the_highest_filled_state_percent": {"Ni 3d": 62, "Se 4p": 23, "Th 6d": 6, "Th 5f": 4, "the rest": 5}, "shares_of_the_lowest_empty_state_percent": {"Ni 3d": 72, "Se 4p": 14, "Th 6d": 6, "Th 5f": 3, "the rest": 5}}, "structure": {"cell": {"a": 4.176, "b": 9.775, "c": 9.903, "alpha": 68.09, "beta": 89.89, "gamma": 89.2}, "sites": [["Cs", "2i", 0.239, 0.2867, 0.2476], ["Ni", "2i", 0.1935, 0.4234, 0.5854], ["Th", "2i", 0.2549, 0.811, 0.1676], ["Se", "2i", 0.2406, 0.3841, 0.8493], ["Se", "2i", 0.2514, 0.9712, 0.8439], ["Se", "2i", 0.2826, 0.6854, 0.4741]], "relaxed_in": "r²SCAN+rVV10", "starting_structure": "a calculated one from the Alexandria database"}, "ground_state": {"method": "r²SCAN+rVV10", "program": "our DFT code", "energy_above_hull_meV_per_atom": 48, "magnetic_order": "antiferromagnetic"}, "notes_on_the_results": {"notes": ["Part of Th 6d lies far down, among the s bands, which pull its lower mark down to −11.9 eV, and can pull its centre too, which comes out at −3.98 eV, so neither is given as a value.", "The highest energy at which Cs 5p holds most of the states is −8.60 eV, and the next band begins 3.30 eV above that.", "The remaining notes are on the crystal's structure and ground state.", "The crystal's relaxation began in space group P2_1/m with 12 atoms in the primitive cell, and didn't keep that symmetry."]}, "run_times": {"this_property": ["Our DFT code, r²SCAN+rVV10 single point with density of states (24 atoms, 4×4×4 k-mesh, 252-point k-mesh for the density of states, spin-polarised): 6.2 min on 16 vCPUs (Intel Xeon)."]}}